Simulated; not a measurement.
{"formula": "CdSnAs2", "space_group": "I-42d", "property": "Seebeck coefficient against doping and temperature", "of": {"carriers": "electrons"}, "method": {"name": "Boltzmann equation at a constant relaxation time, on HSE06's bands with spin–orbit coupling, as our own script fitted them to its levels and r²SCAN's", "program": "The DFT code and BoltzTraP2 26.3.1", "known_error": "In our tests on five undoped semimetals at 300 K, it had the wrong sign in two, and missed the measured coefficients by 8 to 79 μV/K, while it gave another, Fe₂VAl, a false gap of about 1 eV. In our tests on 16 doped crystals with gaps under 1 eV in r²SCAN, it missed 66 measured coefficients by 20 μV/K in the median, and nine in ten by under 70."}, "notes": ["BoltzTraP2 interpolated the bands from 115 k-points that symmetry leaves distinct, and misses further points near the edges by about 11 meV.", "The undoped values hang on the gap, and the coefficient above all on the assumption that electrons and holes have the same relaxation time. At 300 K they hold only for a perfect crystal, since a real one's defects can outnumber so few carriers.", "Each mass is that of one parabolic band with as many electrons and the same conductivity or Seebeck coefficient. Those are of the electrons alone, and count the undoped crystal's own among them.", "The values without an axis are for grains of all orientations side by side.", "While one sign of carrier conducts, the coefficient depends on how the relaxation time changes with energy, and not on its length. The second set of values has scattering in proportion to the density of states, which in doped crystals missed measurements by more, nearly always falling short, and sometimes had the wrong sign.", "Doping only moves the Fermi level in the static crystal's bands, which is crude at 10²¹ per cm³. Phonon drag and polarons are left out, and whether the crystal can be so doped or so heated isn't calculated."], "caution": "Some of these results are doubtful; see the notes after them.", "structure": {"cell": {"a": 6.115, "c": 11.967}, "sites": [["Cd", "4a", 0, 0, 0], ["Sn", "4b", 0, 0, 0.5], ["As", "8d", 0.2541, 0.25, 0.125]], "relaxed_in": "r²SCAN+rVV10", "starting_structure": "a calculated one from the Materials Project"}, "values": {"net_doping_per_cm3": [1e+18, 1e+19, 1e+20, 1e+21], "seebeck_coefficient_microvolt_per_K": {"300 K": [-90, -33, null, null], "600 K": [-159, -66, null, null], "900 K": [-145, -99, null, null]}, "seebeck_coefficient_with_scattering_by_density_of_states_microvolt_per_K": {"300 K": [-34, -1, null, null], "600 K": [-85, -6, null, null], "900 K": [-97, -17, null, null]}, "seebeck_coefficient_by_axis_microvolt_per_K": {"a": {"300 K": [-91, -33, null, null], "600 K": [-161, -68, null, null], "900 K": [-146, -100, null, null]}, "c": {"300 K": [-87, -32, null, null], "600 K": [-156, -64, null, null], "900 K": [-143, -96, null, null]}}, "conductivity_over_relaxation_time_1e18_per_ohm_m_s": {"300 K": [0.68, 3.7, null, null], "600 K": [0.61, 3.6, null, null], "900 K": [0.88, 3.4, null, null]}, "conductivity_over_relaxation_time_by_axis_1e18_per_ohm_m_s": {"a": {"300 K": [0.63, 3.6, null, null], "600 K": [0.57, 3.4, null, null], "900 K": [0.84, 3.3, null, null]}, "c": {"300 K": [0.77, 4.0, null, null], "600 K": [0.68, 3.8, null, null], "900 K": [0.96, 3.6, null, null]}}, "undoped_seebeck_coefficient_microvolt_per_K": {"300 K": -350, "600 K": -181, "900 K": -125}, "undoped_seebeck_coefficient_with_scattering_by_density_of_states_microvolt_per_K": {"300 K": -405, "600 K": -184, "900 K": -120}, "undoped_seebeck_coefficient_by_axis_microvolt_per_K": {"a": {"300 K": -364, "600 K": -182, "900 K": -126}, "c": {"300 K": -330, "600 K": -180, "900 K": -125}}, "undoped_conductivity_over_relaxation_time_1e18_per_ohm_m_s": {"300 K": 0.0054, "600 K": 0.18, "900 K": 0.68}, "undoped_conductivity_over_relaxation_time_by_axis_1e18_per_ohm_m_s": {"a": {"300 K": 0.0049, "600 K": 0.17, "900 K": 0.64}, "c": {"300 K": 0.0064, "600 K": 0.2, "900 K": 0.74}}, "undoped_carriers_of_each_sign_per_cm3": {"300 K": 5400000000000000.0, "600 K": 2.4e+17, "900 K": 1.2e+18}, "fermi_level_above_the_conduction_band_bottom_eV": {"300 K": [0.11, 0.35, null, null], "600 K": [0.08, 0.33, null, null], "900 K": [0.08, 0.31, null, null]}, "conductivity_mass_in_electron_masses": {"300 K": [0.042, 0.076, null, null], "600 K": [0.048, 0.079, null, null], "900 K": [0.06, 0.084, null, null]}, "seebeck_mass_in_electron_masses": {"300 K": [0.032, 0.051, null, null], "600 K": [0.035, 0.053, null, null], "900 K": [0.042, 0.055, null, null]}, "highest_power_factor_over_relaxation_time_1e10_W_per_m_K2_s": {"300 K": 0.57, "600 K": 1.7, "900 K": 3.3}, "doping_at_that_power_factor_per_cm3": {"300 K": 4e+17, "600 K": 3e+18, "900 K": 1e+19}, "seebeck_coefficient_at_that_power_factor_microvolt_per_K": {"300 K": -137, "600 K": -111, "900 K": -92}, "with_a_coefficient_of_at_least_100_microvolt_per_K": {"highest_power_factor_over_relaxation_time_1e10_W_per_m_K2_s": {"900 K": 3.3}, "doping_at_that_power_factor_per_cm3": {"900 K": 9e+18}, "seebeck_coefficient_at_that_power_factor_microvolt_per_K": {"900 K": -101}}, "gap_of_these_bands_eV": 0.25}, "ground_state": {"method": "r²SCAN+rVV10", "program": "dft", "energy_above_hull_meV_per_atom": 0, "magnetic_order": "none"}, "notes_on_the_results": {"notes": ["The bands are r²SCAN's, corrected by a fit to HSE06's own levels at 59 k-points. Near the edges the fit misses a point that is left out of it by about 18 meV, on average.", "The bands have a gap of 0.25 eV, against a gap of 0.02 eV in r²SCAN with spin–orbit coupling. HSE06 was made self-consistent on a thin k-mesh, which can widen a narrow gap by about 0.05 eV.", "Within 0.3 eV of their bottom, the conduction bands have minima at Γ (one valley).", "If the real crystal has a gap, even HSE06 may leave it too narrow or closed, since the structure was relaxed without one, which can move the bonds that set it.", "The undoped crystal's own electrons and holes change the coefficient by 10 μV/K or more up to 10¹⁸ per cm³ at 900 K, and the second set's often at heavier doping and lower temperature too. Those values hang on the gap, and on giving electrons and holes the same relaxation time.", "A null Seebeck coefficient at one doping is where the Fermi level would lie over 0.5 eV beyond the gap, which wasn't calculated.", "The highest power factor is sought among the dopings of 10¹⁷ to 10²¹ per cm³ that give the coefficient the carriers' own sign, and leave the Fermi level within 0.5 eV of the gap. At 900 K its coefficient is under 100 μV/K in size, so the carriers' own conduction of heat would leave a poor thermoelectric.", "The remaining notes are on the crystal's structure and ground state.", "The ground state's bands, in r²SCAN+rVV10, touch or overlap only slightly, and that functional can close a real gap."]}, "run_times": {"this_property": ["r²SCAN single point, 2 runs (8 atoms): 5 s (75 k-points) and 22 s (432 k-points) on 4 vCPUs.", "r²SCAN single point with band energies, 2 runs (8 atoms, 200 k-points): 9 s (bands at 112 k-points) and 19 s (bands at 301 k-points) on 16 vCPUs (AMD EPYC).", "r²SCAN single point with band energies, 2 runs (8 atoms, 200 k-points): 15 s (bands at 3 k-points) and 15 s (bands at 15 k-points) on 4 vCPUs.", "r²SCAN+SOC single point with band energies, 5 runs (8 atoms, 245 k-points): from 36 s (bands at 27 k-points) to 2.4 min (bands at 109 k-points) on 16 vCPUs, summing to 5.7 min.", "Gaussian-process model of a hybrid's correction to the bands, 5 runs: 1 to 2 s each on 4 vCPUs (AMD EPYC), summing to 6 s.", "HSE06+SOC single point with band energies, 4 runs (8 atoms, 16 k-points, light settings): from 4.2 min to 6.3 min (both of those: bands at 12 k-points) on 16 vCPUs, summing to 22 min.", "BoltzTraP2, band interpolation and Boltzmann transport (8 atoms, 10 bands, 115 irreducible k-points): 8 s on 4 vCPUs (AMD EPYC).", "BoltzTraP2, band interpolation and search for valleys (8 atoms, 10 bands, 115 irreducible k-points): 7 s on 4 vCPUs (AMD EPYC).", "Together these used 7.5 vCPU-hours."]}}